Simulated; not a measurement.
{"material": "amorphous SiO₂/largely crystalline HfO₂ with an oxide layer of 75% Gd and 25% Sr", "family": "dipole layers between amorphous silica and largely crystalline hafnia", "design": {"dopant": "Sr", "codopant": "Gd", "share": 75}, "added_cations_1e14_per_cm2": {"Gd": 5.44, "Sr": 1.81}, "method": "Learned potentials made this structure. NEP89 quenched the two films, and PET-MAD relaxed them, and then, with every mass set to 25 u, melted the middle of the stack at 5000 K, held it at 3200 K for 4.5 ps, cooled it to 1400 K in 9 ps and then to 100 K, and relaxed it. r²SCAN in VASP at 420 eV (PAW, Γ point, dipole correction) then relaxed it for up to 12 steps, towards 0.12 eV/Å. Atoms tagged 0 stayed where the potentials put them, and those tagged 2 moved as one body. A threshold shift is the vacuum step of a blank, which is the same stack with a layer of HfO₂, less this stack's. The learned potential is poor for open 4f shells, so it melted Y in place of Gd, and only the DFT relaxation tells the two apart. There Gd is trivalent, with its 4f electrons held in the core, so their levels are left out of the gap. Our DFT code has no PAW file of Eu, Gd or Yb with 4f in the core, so VASP calculated these cells. The undoped ones are our DFT code's.", "check_against_measurements": "This method missed its check: for six elements, differences between mean shifts were 0.32 V off, where 0.25 was allowed and predicting no change gives 0.44. That supports a large change's direction, and not its size. The other quantities are unchecked. Measured with Gd alone, in other stacks: about −0.35 V from a cap of unknown dose, though +0.11 V without the gate's silicon overlayer (Caraveo-Frescas et al., Applied Physics Letters, 2012). Measured with Sr alone, in other stacks: the most negative of five caps of unknown dose (Kirsch et al., Applied Physics Letters, 2008), whose shifts were 0.25 to 0.6 V in size (Sivasubramani et al., VLSI Symposium 2007).", "limits": "There is no silicon channel, gate metal or fixed charge, and the layer was put at the interface by hand. The potentials have no explicit long-range electrostatics. PET-MAD's energies favour large dipoles more than r²SCAN's do, so it probably exaggerates differences between layers. The slab's free faces can set its gap. The melt's height is fixed by an assumed volume for each oxide, which the added thickness mostly repeats.", "note": "This is one small glass. Its step scatters from glass to glass by 0.6 to 1.2 V, depending on the layer, so only the mean of many is a prediction. A state's shares are of its weight inside VASP's PAW spheres, and another division would give other shares.", "zero_of_the_shifts": "The blank only adds HfO₂ to HfO₂, which should shift nothing, yet its vacuum step lies 0.26 ± 0.05 V from that of the stack with no layer, for an unknown cause. So the zero of these shifts is unsure by about that much, and those from the blank were mostly more negative than the measured ones.", "threshold_shift_of_all_cells_V": {"mean": -0.618, "standard_error": 0.074, "cells": 128, "mean_from_the_stack_with_no_layer": -0.353}, "r2SCAN": {"vacuum_step_hafnia_less_silica_eV": -0.737, "slab_gap_eV": 3.893, "highest_filled_state_shares": {"O": 0.82, "Si": 0.0, "Hf": 0.02, "Gd": 0.16, "Sr": 0.0}, "lowest_empty_state_shares": {"O": 0.37, "Si": 0.1, "Hf": 0.12, "Gd": 0.36, "Sr": 0.04}, "threshold_shift_V": -0.907, "largest_force_left_eV_per_angstrom": 0.354, "dopants": {"Gd": {"effective_coordination_number": 5.12, "oxygen_bond_angstrom": 2.282, "share_of_its_oxygens_on_Si": 0.14, "share_of_its_oxygens_on_Hf": 0.67}, "Sr": {"effective_coordination_number": 4.39, "oxygen_bond_angstrom": 2.519, "share_of_its_oxygens_on_Si": 0.0, "share_of_its_oxygens_on_Hf": 0.67}}, "Si_O_Si_bridges": 48, "oxygens_on_one_Si": 1, "O_O_bonds": 0}, "structure_from_the_learned_potentials": {"cell_angstrom": [10.5, 10.5, 29.0], "elements": "O Si Si O O Si Si O O Si O O Si O O O O O Si O O O O O O O O O Si O O Si O O O Si Si O O O Si O O O Si O O Si O O Si Si Si O Si O O O O Si O O Si Si Si O Si Si O O O O O O Hf O Hf Hf O O O O Hf Hf O Hf O O O O O O Hf Hf O O Hf Hf O O Hf O O Hf Hf O O O O Hf Hf O O Hf O O Hf O O O O O Hf O O Hf O Hf O Hf O O O O Hf O O O Hf O O O O Hf O O O Gd O O Gd O Gd O Gd O Sr Gd O Gd O O Sr", "tags": "0111010000010110100011110101010100000000111101111010001110010101110110011122112221212211122212112211221222211112112111221212121112222212112211211111111111111111111", "positions_angstrom": [[0.079, 10.281, 7.516], [7.505, 2.78, 11.434], [7.07, 5.541, 10.634], [1.222, 3.561, 9.642], [1.404, 2.57, 7.312], [6.504, 3.227, 8.893], [5.028, 10.358, 6.88], [2.867, 2.865, 5.202], [10.083, 4.404, 7.536], [9.795, 4.608, 5.924], [2.537, 8.238, 8.285], [7.617, 2.517, 9.84], [1.362, 2.436, 5.691], [9.094, 8.542, 11.561], [4.572, 0.362, 10.829], [9.0, 10.304, 5.357], [7.83, 6.875, 10.161], [5.268, 10.115, 8.46], [1.043, 3.939, 8.112], [8.203, 4.44, 5.573], [8.648, 9.148, 9.0], [5.724, 6.115, 11.392], [0.704, 2.374, 11.801], [0.643, 9.023, 9.932], [4.459, 1.349, 6.577], [0.162, 10.446, 12.151], [0.972, 0.906, 5.3], [4.71, 8.152, 9.903], [0.024, 10.211, 5.879], [0.502, 7.514, 15.315], [4.045, 9.175, 6.348], [4.685, 1.996, 10.866], [6.815, 3.069, 7.356], [0.403, 8.743, 5.358], [2.076, 5.134, 7.717], [9.358, 0.05, 8.568], [3.682, 5.298, 7.939], [0.218, 3.483, 5.164], [10.279, 6.094, 5.475], [7.656, 1.917, 5.238], [4.456, 6.698, 10.495], [3.182, 7.161, 16.121], [7.728, 4.417, 11.631], [3.274, 2.705, 11.266], [0.621, 7.326, 6.098], [4.002, 5.52, 9.506], [5.952, 2.414, 11.88], [5.3, 9.659, 9.989], [6.748, 9.387, 10.682], [2.228, 7.192, 5.887], [0.154, 8.96, 11.485], [4.264, 2.882, 6.048], [7.805, 0.562, 6.102], [8.265, 0.832, 7.647], [10.075, 1.29, 11.431], [5.109, 2.559, 9.402], [6.6, 4.807, 9.274], [6.435, 10.212, 6.098], [4.238, 3.925, 7.306], [1.863, 6.452, 11.957], [4.31, 6.599, 7.186], [1.332, 6.636, 10.215], [3.308, 7.849, 6.896], [1.773, 3.391, 11.141], [1.156, 7.742, 9.019], [9.811, 0.937, 9.866], [7.058, 3.302, 5.786], [8.049, 8.478, 10.336], [3.431, 6.893, 11.68], [5.545, 3.432, 5.169], [0.199, 7.421, 7.682], [8.678, 1.877, 12.103], [6.964, 5.963, 18.645], [4.456, 8.447, 14.037], [4.142, 3.764, 22.31], [0.26, 3.767, 23.785], [5.474, 9.192, 19.706], [3.041, 7.236, 18.128], [5.557, 5.519, 21.827], [3.028, 5.514, 22.022], [2.702, 0.263, 23.833], [6.85, 0.28, 19.976], [6.805, 2.013, 23.411], [0.435, 5.473, 19.621], [8.279, 5.514, 22.023], [6.806, 9.012, 23.411], [1.633, 0.28, 19.548], [4.335, 0.291, 20.182], [9.639, 9.057, 18.44], [7.951, 7.262, 23.834], [5.511, 3.767, 23.782], [5.555, 2.017, 21.825], [10.35, 8.989, 16.471], [1.557, 9.012, 23.412], [9.44, 2.104, 18.221], [9.592, 3.812, 20.156], [1.556, 5.513, 23.413], [4.143, 7.264, 22.312], [9.448, 5.43, 18.104], [1.576, 2.202, 17.755], [1.556, 2.013, 23.411], [0.26, 0.267, 23.784], [1.299, 10.265, 15.661], [9.394, 3.764, 22.311], [9.392, 7.266, 22.311], [0.26, 7.268, 23.787], [0.306, 2.018, 21.827], [9.62, 0.355, 20.157], [6.877, 1.803, 17.99], [8.302, 0.297, 18.488], [5.463, 5.374, 19.767], [3.029, 9.013, 22.023], [2.316, 6.315, 13.637], [8.401, 7.294, 18.475], [7.952, 0.263, 23.833], [1.598, 3.779, 19.812], [8.179, 3.762, 18.421], [4.271, 3.712, 20.177], [2.701, 7.261, 23.835], [3.028, 2.016, 22.022], [4.181, 5.498, 18.262], [8.278, 9.014, 22.022], [2.95, 3.77, 18.209], [2.702, 3.763, 23.836], [1.702, 7.227, 19.81], [9.392, 0.265, 22.309], [4.646, 0.562, 16.018], [5.623, 1.937, 19.708], [3.407, 3.832, 16.181], [4.141, 0.265, 22.31], [5.51, 0.268, 23.783], [0.307, 5.518, 21.828], [8.278, 2.015, 22.021], [5.51, 7.267, 23.786], [0.683, 9.042, 19.739], [0.307, 9.017, 21.827], [9.587, 7.173, 20.167], [4.243, 8.957, 18.079], [6.807, 5.513, 23.412], [5.557, 9.017, 21.828], [4.629, 7.297, 20.143], [6.766, 3.683, 19.818], [7.952, 3.763, 23.835], [0.498, 2.023, 19.609], [8.913, 0.004, 16.463], [4.271, 2.161, 18.169], [7.027, 8.861, 18.393], [2.888, 0.281, 17.461], [1.647, 5.499, 17.855], [1.679, 4.797, 11.882], [8.456, 5.587, 15.547], [7.44, 3.92, 16.547], [4.746, 6.45, 13.764], [6.603, 6.346, 14.693], [5.369, 2.508, 16.335], [10.278, 4.365, 15.224], [5.922, 8.885, 15.972], [2.33, 8.521, 14.498], [1.533, 8.76, 17.781], [1.596, 5.449, 15.567], [8.658, 7.575, 16.53], [1.087, 7.965, 12.368], [10.383, 1.99, 15.866]]}, "structure_after_r2SCAN": {"cell_angstrom": [10.5, 10.5, 29.0], "elements": "O Si Si O O Si Si O O Si O O Si O O O O O Si O O O O O O O O O Si O O Si O O O Si Si O O O Si O O O Si O O Si O O Si Si Si O Si O O O O Si O O Si Si Si O Si Si O O O O O O Hf O Hf Hf O O O O Hf Hf O Hf O O O O O O Hf Hf O O Hf Hf O O Hf O O Hf Hf O O O O Hf Hf O O Hf O O Hf O O O O O Hf O O Hf O Hf O Hf O O O O Hf O O O Hf O O O O Hf O O O Gd O O Gd O Gd O Gd O Sr Gd O Gd O O Sr", "tags": "0111010000010110100011110101010100000000111101111010001110010101110110011122112221212211122212112211221222211112112111221212121112222212112211211111111111111111111", "positions_angstrom": [[0.079, 10.281, 7.516], [7.46, 2.852, 11.415], [6.999, 5.586, 10.534], [1.2, 3.509, 9.618], [1.404, 2.57, 7.312], [6.464, 3.225, 8.88], [5.028, 10.358, 6.88], [2.867, 2.865, 5.202], [10.083, 4.404, 7.536], [9.795, 4.608, 5.924], [2.537, 8.238, 8.285], [7.587, 2.538, 9.829], [1.362, 2.436, 5.691], [9.026, 8.555, 11.47], [4.557, 0.373, 10.844], [9.0, 10.304, 5.357], [7.9, 6.821, 10.012], [5.268, 10.115, 8.46], [1.043, 3.939, 8.112], [8.203, 4.44, 5.573], [8.61, 9.156, 8.94], [5.728, 6.247, 11.257], [0.692, 2.342, 11.779], [0.589, 9.094, 9.848], [4.459, 1.349, 6.577], [0.023, 10.465, 12.162], [0.972, 0.906, 5.3], [4.358, 8.24, 10.15], [0.024, 10.211, 5.879], [-0.653, 7.629, 15.216], [4.045, 9.175, 6.348], [4.666, 2.002, 10.853], [6.815, 3.069, 7.356], [0.403, 8.743, 5.358], [2.076, 5.134, 7.717], [9.358, 0.05, 8.568], [3.682, 5.298, 7.939], [0.218, 3.483, 5.164], [10.279, 6.094, 5.475], [7.656, 1.917, 5.238], [4.298, 6.707, 10.674], [1.963, 7.151, 16.15], [7.67, 4.479, 11.552], [3.254, 2.698, 11.255], [0.621, 7.326, 6.098], [3.888, 5.615, 9.527], [5.923, 2.438, 11.857], [5.181, 9.62, 10.0], [6.641, 9.23, 10.606], [2.228, 7.192, 5.887], [0.064, 9.034, 11.387], [4.264, 2.882, 6.048], [7.805, 0.562, 6.102], [8.265, 0.832, 7.647], [10.006, 1.33, 11.435], [5.077, 2.534, 9.374], [6.513, 4.808, 9.201], [6.435, 10.212, 6.098], [4.238, 3.925, 7.306], [1.634, 6.441, 11.924], [4.31, 6.599, 7.186], [1.25, 6.677, 10.211], [3.308, 7.849, 6.896], [1.753, 3.362, 11.117], [1.137, 7.783, 9.002], [9.76, 0.943, 9.872], [7.058, 3.302, 5.786], [7.995, 8.423, 10.233], [3.292, 6.662, 11.934], [5.545, 3.432, 5.169], [0.199, 7.421, 7.682], [8.627, 1.948, 12.107], [5.69, 6.046, 18.648], [3.469, 8.51, 14.365], [2.743, 3.863, 22.229], [-1.139, 3.866, 23.703], [4.13, 9.287, 19.638], [1.752, 7.326, 18.135], [4.158, 5.618, 21.746], [1.628, 5.613, 21.941], [1.302, 0.362, 23.752], [5.489, 0.363, 19.928], [5.406, 2.112, 23.329], [-0.896, 5.572, 19.566], [6.88, 5.613, 21.941], [5.407, 9.112, 23.33], [0.226, 0.353, 19.48], [2.965, 0.381, 20.087], [8.336, 9.164, 18.36], [6.552, 7.361, 23.753], [4.112, 3.866, 23.701], [4.155, 2.116, 21.744], [9.091, 9.05, 16.395], [0.158, 9.11, 23.331], [8.112, 2.168, 18.175], [8.225, 3.916, 20.089], [0.157, 5.612, 23.332], [2.744, 7.363, 22.23], [8.15, 5.523, 18.025], [0.262, 2.341, 17.733], [0.157, 2.112, 23.329], [-1.139, 0.366, 23.703], [0.016, 10.378, 15.675], [7.994, 3.863, 22.229], [7.993, 7.364, 22.23], [-1.14, 7.367, 23.705], [-1.094, 2.117, 21.746], [8.233, 0.459, 20.11], [5.534, 1.838, 17.945], [6.967, 0.373, 18.469], [4.146, 5.456, 19.708], [1.63, 9.112, 21.941], [1.417, 6.292, 13.608], [7.085, 7.4, 18.377], [6.552, 0.362, 23.752], [0.232, 3.876, 19.785], [6.875, 3.857, 18.398], [2.896, 3.826, 20.112], [1.302, 7.36, 23.754], [1.629, 2.115, 21.94], [2.891, 5.577, 18.208], [6.879, 9.114, 21.941], [1.617, 3.885, 18.232], [1.303, 3.862, 23.755], [0.369, 7.298, 19.797], [7.993, 0.364, 22.228], [3.323, 0.759, 15.933], [4.273, 2.014, 19.642], [2.177, 4.019, 16.136], [2.742, 0.364, 22.228], [4.11, 0.367, 23.702], [-1.092, 5.617, 21.747], [6.879, 2.114, 21.939], [4.11, 7.366, 23.705], [-0.67, 9.088, 19.688], [-1.093, 9.116, 21.745], [8.25, 7.291, 20.084], [2.924, 9.068, 18.03], [5.408, 5.612, 23.331], [4.158, 9.116, 21.746], [3.275, 7.388, 20.048], [5.384, 3.754, 19.718], [6.553, 3.862, 23.754], [-0.858, 2.108, 19.565], [7.53, 0.026, 16.396], [2.939, 2.295, 18.115], [5.725, 8.954, 18.359], [1.594, 0.411, 17.464], [0.353, 5.585, 17.833], [1.6, 4.77, 11.799], [7.391, 5.597, 15.514], [6.261, 3.942, 16.519], [3.57, 6.417, 14.479], [5.612, 6.016, 14.496], [4.08, 2.707, 16.276], [9.144, 4.318, 15.108], [4.979, 9.483, 15.88], [1.282, 8.679, 14.54], [0.224, 8.778, 17.737], [0.429, 5.461, 15.467], [7.418, 7.678, 16.453], [1.048, 8.108, 12.243], [9.06, 2.041, 15.83]]}, "run_times": ["melt and quench of 2 cells with the learned potential PET-MAD, 64 runs (163 atoms): 2,127 to 6,183 s each on 4 vCPUs (AMD EPYC, Intel Xeon).", "r²SCAN relaxation in VASP, 128 runs (163 atoms): 764 to 6,133 s each on 16 vCPUs (AMD EPYC, Intel Xeon).", "HSE06 single point in VASP, 4 runs (163 atoms): 1,410 to 1,821 s each on 16 vCPUs (AMD EPYC, Intel Xeon)."]}